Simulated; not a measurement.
{"formula": "ZnCo2O4", "space_group": "Fd-3m", "property": "relaxed structure and ground state", "method": {"name": "rev-vdW-DF2", "program": "VASP 6.6.1", "in_general": "The crystal is relaxed with density functional theory in VASP, a plane-wave PAW code, using rev-vdW-DF2, a nonlocal van der Waals functional, with spin. DFT starts from a learned potential's guess (PET-MAD or PET-OMat) where that lies near the starting structure, and from the starting structure too where the guess goes far. A few collinear magnetic orders are tried wherever a moment survives, and the relaxation keeps the starting symmetry unless such an order lowers it. All this is at 0 K, for perfectly ordered crystals, without zero-point energy, spin–orbit coupling or a Hubbard U. VASP gives the energies, forces and stresses, and our own optimiser moves the atoms and the cell, with the stress corrected for the finite cutoff."}, "values": {"volume_Å3_per_atom": 9.49, "density_g_per_cm3": 6.18, "formation_energy_eV_per_atom": -1.371, "band_gap_eV": 0.8, "least_direct_gap_eV": 0.8, "magnetic_order": "none"}, "structure": {"origin_choice": 2, "cell": {"a": 8.101}, "sites": [["Zn", "8a", 0.125, 0.125, 0.125], ["Co", "16d", 0.5, 0.5, 0.5], ["O", "32e", 0.2645, 0.2645, 0.2645]], "relaxed_in": "rev-vdW-DF2", "starting_structure": "a calculated one from the Materials Project", "before_relaxation": {"space_group": "Fd-3m", "origin_choice": 2, "cell": {"a": 8.067}, "sites": [["Zn", "8a", 0.125, 0.125, 0.125], ["Co", "16d", 0.5, 0.5, 0.5], ["O", "32e", 0.2641, 0.2641, 0.2641]]}}, "notes_on_the_results": {"notes": ["Relaxed ZnCo₂O₄: space group Fd-3m, 14 atoms in the primitive cell, 9.49 Å³ per atom, 6.18 g/cm³", "Neighbours: Zn has 4 O at 1.96 Å [ZnO₄ tetrahedron]. Co has 6 O at 1.91 Å [CoO₆ octahedron, angles 83 to 97°]. O has 3 Co at 1.91 Å and 1 Zn at 1.96 Å. The shortest Co–Co distance is 2.86 Å, Zn–Co 3.36 Å and Zn–Zn 3.51 Å.", "Formation energy: −1.371 eV per atom, from hcp Zn (space group P6_3/mmc), ferromagnetic hcp Co (space group P6_3/mmc) and O₂ molecules.", "Magnetism: no moments. No lower state came from starting with parallel or opposed spins.", "Band gap (rev-vdW-DF2): 0.80 eV, direct, at a point near k = (0.92, 0, 0). Here k is in the reciprocal axes of the conventional cell."]}, "run_times": {"this_calculation": ["VASP, rev-vdW-DF2 single point, 7 runs (14 atoms): from 72 s (6×6×6 k-mesh) to 20 min (5×5×5 k-mesh, spin-polarised, light settings) on 16 vCPUs, summing to 33 min.", "VASP, rev-vdW-DF2 single point, 2 runs (28 atoms, 54 k-points, spin-polarised, light settings): 5.4 to 68 min each on 32 vCPUs (AMD EPYC).", "The learned potential PET-OMat, finite-difference Hessian to precondition DFT's relaxation (14 atoms): 21 s on 4 vCPUs (AMD EPYC).", "VASP, rev-vdW-DF2 relaxation (14 atoms, 4×4×4 k-mesh, 3 steps): 1.7 min on 16 vCPUs (Intel Xeon).", "VASP, rev-vdW-DF2 single point with band energies (14 atoms, 6×6×6 k-mesh, bands at 84 k-points): 3.6 min on 16 vCPUs (AMD EPYC).", "Together these used 49 vCPU-hours."]}}